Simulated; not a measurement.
{"formula": "BaAgScSe3", "space_group": "P2_1/m", "property": "point defect", "of": {"defect": "F on Se's site", "site": ["Se", "2e", 0.544, 0.25, 0.3568]}, "method": {"name": "HSE06 supercell at one k-point, with the atoms held where r²SCAN+rVV10 left them after a search in PBEsol, and corrected for its size", "program": "VASP 6.6.1, with our DFT code for the band gap and the permittivities, and pydefect 0.10.1 for the correction"}, "notes": ["Only the nearest neighbours are listed, so longer bonds may be left out.", "A shallow level's depth isn't the hybrid's own, since the model takes its mass and permittivity from the study in r²SCAN.", "The remaining notes are on the crystal's structure and ground state.", "r²SCAN+rVV10 puts Cu's and Ag's filled d levels too high, so such a compound's gap is typically 0.6 to 1.1 eV too narrow, and can close."], "caution": "Some of these results are doubtful; see the notes after them.", "structure": {"cell": {"a": 8.223, "b": 4.133, "c": 9.457, "beta": 107.6}, "sites": [["Ag", "2e", 0.0871, 0.25, 0.0933], ["Ba", "2e", 0.2249, 0.25, 0.7607], ["Sc", "2e", 0.6813, 0.25, 0.6533], ["Se", "2e", 0.1038, 0.25, 0.3732], ["Se", "2e", 0.544, 0.25, 0.3568], ["Se", "2e", 0.7278, 0.25, 0.9533]], "relaxed_in": "r²SCAN+rVV10", "starting_structure": "a calculated one from the Alexandria database"}, "values": {"host_band_gap_eV": 1.41, "stable_charges": [1, 0], "transition_levels": [{"charges": "+1/0", "above_valence_band_eV": 1.39, "below_conduction_band_eV": 0.03, "kind": "shallow donor"}]}, "ground_state": {"method": "r²SCAN+rVV10", "program": "our DFT code", "energy_above_hull_meV_per_atom": 0, "magnetic_order": "none"}, "notes_on_the_results": {"notes": ["Charges from +1 to −1 were calculated, in a supercell of 48 atoms whose images lie 10.5 Å apart. There, at one mean-value k-point, away from Γ, VASP relaxed twelve defect structures with PBEsol, and then, with r²SCAN+rVV10, the best at each charge that the defect held. A relaxation stops, often at its first step in the second functional, once it is predicted to gain under 4 meV more in the first or 8 meV in the second, and that gain is counted. One that runs out of steps may have up to 50 meV left. The size correction (after Kumagai and Oba) uses a static permittivity of 13.0 to 18.9 by axis. Of three sites it is on the one that is lowest at a charge of +1, by 0.20 and 0.53 eV in PBEsol. Its other charges were started only there, and on another site its levels may differ.", "VASP then ran HSE06 on two of the defect's structures and on the perfect cell, with the atoms held. Those are the states that were stable in r²SCAN or might become so, and the hybrid hasn't tested any other charge. The valence-band top is the perfect cell's highest level, moved by r²SCAN's step from its k-point to the true top, and the gap of 1.4 eV is HSE06's by our DFT code.", "As the Fermi level rises through the gap, the defect's charge goes from +1 to 0. (+1/0) is shallow: no deeper state of its electron was found, and a hydrogen-like model with a calculated band mass of 0.52 free-electron masses binds it by roughly 0.027 eV. No negative state was found to be stable in the gap.", "Counting from the valence-band top, the study from r²SCAN+rVV10's energies, in the same gap, has (+1/0) shallow, about 0.027 eV from the conduction-band bottom by a hydrogen-like model.", "At a charge of +1, it has 1 Sc at 2.07 Å and 2 Ba at 2.82 to 2.85 Å, where Se had 3 Sc at 2.69 to 2.76 Å and 2 Ba at 3.22 Å (of which 2 Sc are now 3.52 Å away), and lies 0.7 Å off the site.", "In HSE06 some of the charge is in a band at a charge of 0, so that state is left out.", "At a charge of −1 the extra electrons spread widely from each of the search's usual starting structures that settled in PBEsol, whose conduction band lies too low. So four distorted starting structures were relaxed again at a k-point where that band lies 0.34 eV higher. None gave a settled structure with those electrons localised in the gap. A DX centre isn't ruled out.", "These further numbers aren't settled. A state at a charge of 0 isn't counted, since some of the charge is in a band. If it is counted, then by HSE06's own states, at +1 and 0, (+1/0) lies 0.20 eV inside the conduction band. The energy of so spread an electron depends on the cell. At its one k-point, the perfect crystal's lowest empty level lies 0.45 eV above the conduction-band bottom, and the electron gains up to 0.11 eV by exchange with itself.", "Another form of this crystal is 4 meV per atom lower, so this one may be unstable to a distortion that this supercell can't hold."], "on_the_method": {"known_error": "Twenty donors' levels were 0.13 eV from measured ones on average, but the eight deeper than 0.1 eV were 0.3 off and the worst 1.2."}}, "run_times": {"this_property": ["Our DFT code, r²SCAN single point, 2 runs (12 atoms): 12 s (36 k-points) and 22 s (120 k-points) on 4 vCPUs (AMD EPYC).", "Our DFT code, r²SCAN single point with band energies (12 atoms, 80 k-points, bands at 141 k-points): 20 s on 16 vCPUs (AMD EPYC).", "Our DFT code, r²SCAN single point with band energies (12 atoms, 80 k-points, bands at 21 k-points): 25 s on 4 vCPUs (AMD EPYC).", "Our DFT code, HSE06 single point with band energies (12 atoms, 48 k-points, bands at 1 k-point): 3.1 min on 16 vCPUs (AMD EPYC).", "Our DFT code, r²SCAN single point with band energies (12 atoms, 70 k-points, bands at 4 k-points): 17 s on 4 vCPUs (AMD EPYC).", "Our DFT code, r²SCAN DFPT Γ-point phonons, permittivity and Born charges with their ground state (12 atoms, 80 k-points, further k-points of its own for the field's response): 2.4 min on 16 vCPUs (AMD EPYC).", "pydefect, finite-size charge corrections, 12 runs: 2 s each on 4 vCPUs (AMD EPYC), summing to 24 s.", "Its runs, timed or not, include those on the perfect crystal, and the semilocal search for the defect's structures."]}}